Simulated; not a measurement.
{"title": "A matched pair for the selective deposition of C-doped Si: SiH₃Me, with no inhibitor, on bare Si and on Al₂O₃", "precursor": "SiH₃Me [methylsilane]", "series": ["Selective deposition: each precursor, with no inhibitor, on two surfaces. The first is bare Si(100), with buckled dimers (p(2×2)), and the second is amorphous Al₂O₃ with 7.2 OH per nm²", "Selective deposition: SiH₃Me [methylsilane], with no inhibitor, on two surfaces. The first is bare Si(100), with buckled dimers (p(2×2)), and the second is each member in turn"], "method": "Plane-wave PAW DFT, on periodic slabs. Learned potentials quenched any glass and proposed the poses and paths, and r²SCAN+rVV10 refined the lowest, so it gives the structures, bond lengths and charges. The other functionals' energies are single points on those structures, with hybrids only where the slab has a gap. A lower pose or path may exist, and only a few sorts of first reaction were searched.", "known_errors": "Such calculations failed our test of whether they predict a measured selectivity. A kinetic rule, which we fixed beforehand, turned their energies into a call of growth on one surface, on the other, or with no selectivity. It was right for 22 of 50 published cases (44%), where always saying “no selectivity” is right for 25. Of the 25 selective cases it got 6 and had 3 backwards, and it called 9 of the other 25 selective. Where all the functionals agreed it was right for 19 of 38. On 24 further cases it got 11, as does that same guess. This tests the slabs, the energies and that rule together, and says nothing of any one energy's accuracy. The simpler comparisons of rates that are given here weren't tested themselves, and neither they nor the methods' agreement should be read as a forecast of whether or where a film grows. Each surface is one small, ideal patch, which is taken to stay as it is. A rate is that of the most reactive site that was found, however scarce, so a face with few such sites can seem as reactive as one with many. Steps, grain boundaries, dirt, later reactions, the precursor's decomposition in the gas and the growth of nuclei are left out, so a ratio of first steps' rates isn't a film's selectivity. This method's transition states missed our check against measurements: r²SCAN+rVV10 put 18 of 19, mostly of small molecules on silicon and metals, lower against the gas than experiments do, and was off by 0.38 eV on average (76% of their mean size, or 3.7 decades in a rate at 250 °C), and rev-vdW-DF2 by 0.30 eV (59%). A second check judged r²SCAN+rVV10's mean errors by pass marks that we fixed beforehand. Its measurements are mostly of small molecules, and its desorptions mostly of weakly bound ones, near 200 K. The 55 free-energy barriers to desorption from metals were 22% off, mostly too high, which passes, but is no better than guessing one value for all (rev-vdW-DF2 was 30% off, mostly too low, and misses). Without Au and Ag r²SCAN+rVV10's error is 32%, which would miss. The 31 on bare oxides and graphite were 18% off, which passes (rev-vdW-DF2 was 29% off, and misses). The 20 prefactors of desorption were 1.5 decades off, mostly too high, which only just passes, but is no better than guessing one value for all. The 16 free-energy barriers to a first reaction on metals were 26% off, mostly too low, which misses (rev-vdW-DF2 was 26% off, mostly too low, and misses). The 14 free-energy barriers to a layer's decomposition on metals were 51% off, mostly too high, which misses, and is no better than guessing one value for all (rev-vdW-DF2 was 50% off, and misses). The worst was four times too high, in a perfect layer that left its fragments no free site, and 3 more layers gave no value. The 10 chances that a precursor reacts at a collision were 4.2 decades off, too high in 8, which misses, and is no better than guessing one value for all (rev-vdW-DF2 was 4.0 decades off, too high in 8, and misses). About half of those references are our estimates from the dose that saturates a face, whereas the calculation is for its best site. The 12 chances that H₂ or CH₄ reacts at a collision with a metal were 1.6 decades off, too high in 12, which passes (rev-vdW-DF2 was 1.0 decades off, too high in 10, and passes). The 43 full layers' densities were 27% off, which misses. On metals the outcome was right for 42 of 43 molecules that react on heating, and 18 of 27 that leave whole, which misses. Another 5 of its slowest cases hadn't ended. No rate was checked for a precursor of Mo, Ru or Hf, on a native oxide, or for any precursor on a layer. The Al₂O₃ slab isn't in its lowest form. The values here count from the slab as it was prepared, unless they say otherwise.", "definitions": "Energies are electronic ones, in eV, with no zero-point term. A binding energy, a top and a reaction energy count from the surface and the molecule apart, and are negative where they lie lower. A reaction's top is its highest saddle, or what stands in for one, and its products may lie higher still. Its barrier is that top above the whole molecule's bound state, as it's given. No barrier was searched between that state and the gas or a path's start, so the desorption barrier is taken as the binding's size. A reaction's values are those of the site where its path was followed, and its product may lie lower at another. A table of the fastest reaction's rates takes each method's own fastest at each temperature. A star marks what is bound to the surface, and ·H a molecule or ligand that has taken up a hydrogen.", "rates": {"about": "Rates are by transition-state theory, from each named method's energies on r²SCAN+rVV10's structures, with a value for each temperature. The spread is the range of the methods' logarithms. rev-vdW-DF2 and optB88-vdW are close kin, so their agreement shows little. Gases are ideal, with their translation, rigid rotation, symmetry number and spin. Calculated vibrations are r²SCAN+rVV10's harmonic ones, of the whole molecule and of the surface's light atoms that it engages. A small imaginary one counts as real, and any under 50 cm⁻¹ is raised to that. Estimated vibrations come from a rule of ours, which turns a gas's rigid motions into soft vibrations and is fitted to calculated ones, so their prefactors are only typical ones. On 919 calculated states, most of them outside that fit, it misses the free energy's thermal part by 12% on average (about 13-fold in a rate at 280 °C), and by far more with bulky ligands, so it's shifted to match a like calculated state where there is one. Every site is taken to cover 0.2 nm², to match the calculated one, to ignore its neighbours and to trap each molecule that strikes it while it's empty. Desorption follows from that by detailed balance. “At once” marks a constant over kT/h, about 10¹³ s⁻¹, where this theory fails and no spread is given. A reaction's rate is how fast an unreacted site is converted for good, if that were its only reaction. A product can fall back until its by-product leaves, or until a further step uses it up, which is assumed to take a second. Only the time that a site spends unreacted is counted, so a rate can exceed that step's. The rate includes the wait for a molecule, so it can't exceed the collisions, and methods that all reach that limit may still differ on the barrier. Tunnelling, other conformers and a weakly bound molecule's free gliding are left out, so the spread isn't the whole error. These are single steps on an ideal face, and not rates of growth.", "celsius": [400, 500, 600], "pressures_Pa": {"precursor": 10}}, "surfaces": {"bare Si": {"is": "bare Si(100), with buckled dimers (p(2×2))", "note": "The p(2×2) buckling stands in for the real face's closely related c(4×2).", "slab's_band_edges_from_the_vacuum_eV": {"r²SCAN+rVV10": {"highest_filled": -5.35, "lowest_empty": -4.9}, "HSE06-D3(BJ)": {"highest_filled": -5.51, "lowest_empty": -4.7}}}, "Al₂O₃": {"is": "amorphous Al₂O₃ with 7.2 OH per nm²", "note": "This is one patch of 1.1 nm² of one glass, whose sites differ from each other and from other patches'.", "slab's_band_edges_from_the_vacuum_eV": {"r²SCAN+rVV10": {"highest_filled": -6.72, "lowest_empty": -2.14}, "HSE06-D3(BJ)": {"highest_filled": -7.6, "lowest_empty": -1.92}}}}, "precursor_on_the_clean_surfaces": {"Al₂O₃": {"cell": "1.11 nm², 111 atoms before the gas, 1×1 k-points and 540 eV", "doubts": ["Some of these results are doubtful; see the notes after them."], "whole_molecule": {"held_by": "no bond or hydrogen bond, going by distances", "shortest_distances_Å": {"its Si to the face's O": 2.99}, "bader_charge_of_the_bound_molecule_e": 0.0, "binding_energy_eV": {"r²SCAN+rVV10": -0.55, "rev-vdW-DF2": -0.45, "optB88-vdW": -0.59, "HSE06-D3(BJ)": -0.63, "ωB97M-V": -0.61, "spread": "0.18 eV (33%)"}, "vibrations": "calculated", "desorption": {"log10_prefactor_per_second_at_500_C": 15.2, "log10_rate_constant_per_second": {"r²SCAN+rVV10": [12.5, 12.8, 13.1], "rev-vdW-DF2": ["at once", "at once", "at once"], "optB88-vdW": [12.2, 12.6, 12.9], "HSE06-D3(BJ)": [11.8, 12.3, 12.6], "ωB97M-V": [12.0, 12.5, 12.8]}}}, "fastest_reaction_by_r²SCAN+rVV10_at_500_C": {"equation": "O–H* + SiH₃Me → O–SiH₂Me* + H₂", "sort": "exchange of its H with the face's O–H", "lengths_at_its_top_Å": {"O–H, parting": 1.21, "Si–H, parting": 1.72, "H–H, forming": 1.0, "Si–O, forming": 1.66}, "barrier_eV": {"r²SCAN+rVV10": 0.71, "rev-vdW-DF2": 0.79, "optB88-vdW": 0.86, "HSE06-D3(BJ)": 0.79, "ωB97M-V": 0.99, "spread": "0.28 eV (39%)"}, "top_eV": {"r²SCAN+rVV10": 0.16, "rev-vdW-DF2": 0.34, "optB88-vdW": 0.27, "HSE06-D3(BJ)": 0.15, "ωB97M-V": 0.39, "spread": "0.24 eV (150%)"}, "reaction_energy_with_the_by_product_in_the_gas_eV": {"r²SCAN+rVV10": -0.69, "rev-vdW-DF2": -0.58, "optB88-vdW": -0.72, "HSE06-D3(BJ)": -0.67, "ωB97M-V": -0.69, "spread": "0.14 eV (20%)"}, "the_same_with_the_product_settled_to_a_lower_form_which_the_rates_do_not_use_eV": {"r²SCAN+rVV10": -0.8, "rev-vdW-DF2": -0.71, "optB88-vdW": -0.85, "HSE06-D3(BJ)": -0.8, "ωB97M-V": -0.8, "spread": "0.14 eV (18%)"}, "desorption_barrier_of_the_by_product_eV": {"r²SCAN+rVV10": 0.13, "rev-vdW-DF2": 0.1, "optB88-vdW": 0.14, "HSE06-D3(BJ)": 0.14, "ωB97M-V": 0.14, "spread": "0.04 eV (31%)"}, "vibrations": "calculated", "log10_prefactor_per_second_at_500_C": 10.4}, "log10_rate_of_the_fastest_reaction_per_site_per_second": {"r²SCAN+rVV10": [-2.0, -1.8, -1.7], "rev-vdW-DF2": [-3.3, -2.9, -2.7], "optB88-vdW": [-2.8, -2.5, -2.3], "HSE06-D3(BJ)": [-1.9, -1.7, -1.6], "ωB97M-V": [-3.6, -3.2, -2.9], "spread": [1.7, 1.5, 1.3]}, "other_reactions": [{"equation": "SiH₃Me → SiH₂Me* + H*", "r²SCAN+rVV10": {"top_eV": 0.46, "reaction_energy_eV": 0.31}, "notes_on_the_results": {"doubts": ["At 500 °C its product mostly falls back."]}}], "notes_on_the_results": {"doubts": ["One of the face's protons moved to, or well towards, another atom under the bound molecule. The binding includes that, and no barrier to it was searched for."]}}}, "comparison": {"about": "These are calculated steps on ideal slabs, and no forecast of whether or where a film grows, even where the methods agree. A rule that we built on such steps called 22 of 50 published cases of selective deposition rightly (44%), where always saying “no selectivity” gets 25. What follows comes from the same states as the rates above. The precursor's uptake is how often an empty site gains it for at least a second. Where the bound molecule stays that long, every collision is assumed to count, less any that a calculated saddle before that state turns back. Otherwise it's the collisions times the chance of its likeliest reaction that leaves its central atom there. It has a range where a product can fall back or carry that atom off, or where the whole molecule, if it ignored its neighbours, would fill most sites but leaves within a second, as the further step that uses that state up takes a second or no time. Where r²SCAN+rVV10 has a by-product leave within that second, its calculated exit is the further step, and gives no range.", "log10_of_the_precursor's_uptake_on_bare Si_over_that_on_Al₂O₃": {"r²SCAN+rVV10": [4.9, 4.4, "3.2 to 4.2"], "rev-vdW-DF2": [5.3, 4.4, "2.9 to 4.5"], "optB88-vdW": [4.9, 4.4, "3.0 to 4.2"], "HSE06-D3(BJ)": [5.4, 4.8, "3.5 to 4.6"], "spread": [0.5, 0.4, 0.6]}, "at_500_C": "By r²SCAN+rVV10, on bare Si the precursor is taken up by reacting (SiH₃Me → SiH₂Me* + H*), at about 10^3 s⁻¹. On bare Si a reaction whose path wasn't found could be faster. On Al₂O₃ the precursor is taken up by reacting (O–H* + SiH₃Me → O–SiH₂Me* + H₂), at about 10^-2 s⁻¹. On Al₂O₃ part of that reaction's way has no calculated top, so the rate may be too high. Its calculated uptake is at least tenfold faster on bare Si by all 4 methods."}, "run_times": {"about": "Measured hours of all the calculations that this pair draws on, most of which other records share. A card is a GPU.", "programs": ["dft", "dft", "PET-MAD-S 1.6.0", "simple-dftd3 1.7"], "r²SCAN+rVV10": {"core_hours": 94.82}, "rev-vdW-DF2": {"core_hours": 7.11}, "optB88-vdW": {"core_hours": 5.61}, "HSE06-D3(BJ)": {"core_hours": 21.59}, "ωB97M-V": {"core_hours": 18.08, "card_hours": 0.01}, "searches, and other runs": {"core_hours": 84.02, "card_hours": 0.09}}}